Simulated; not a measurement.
{"formula": "BaGdI4", "space_group": "C2/c", "property": "relaxed structure and formation energy", "method": {"name": "r²SCAN+rVV10", "program": "our DFT code"}, "notes": ["A learned potential took the relaxation's first steps, and DFT finished it. No distortion of lower symmetry was looked for, except any that an order of spins or orbitals brings, so the crystal may be unstable against one.", "The values with spin–orbit coupling rest on a further run, with no atom moved and the spins started along c. All the others leave it out. In our tests on six compounds, our DFT code and VASP differed by 0.01 eV per atom on average in the coupling's effect on the formation energy.", "The hull is built from a list of measured and predicted phases of these elements, in the same method. Most of those were relaxed by a learned potential and then loosely by DFT, which in a few left the potential's cell as it was.", "A label such as I1 counts that element's sites, in the structure's order.", "Our list of phases has no other structure of this formula, so none was compared.", "Its gap is called direct or indirect in the zone of the magnetic cell, which is twice as large as the crystal's primitive cell and folds its bands.", "Its band edges weren't searched for again with spin–orbit coupling, so its gap with that may be too wide. Its two gaps alone don't show whether spin–orbit coupling has inverted the bands.", "With spin–orbit coupling a gap in r²SCAN+rVV10 is usually too narrow, unless the bands are inverted, so it needn't be nearer the real one than the gap without.", "r²SCAN+rVV10 can choose the wrong magnetic order, or give one to a crystal that really has none."], "caution": "Some of these results are doubtful; see the notes after them.", "values": {"formation_energy_eV_per_atom": -1.758, "energy_above_hull_meV_per_atom": 57, "cohesive_energy_eV_per_atom": 3.81, "band_gap_eV": 0.48, "gap_is_direct": true, "least_direct_gap_eV": 0.48, "density_g_per_cm3": 5.7, "volume_Å3_per_atom": 38.97, "magnetic_order": "antiferromagnetic", "kind_of_order_is_decided_in_this_method": true, "net_moment_μB_per_formula_unit": 0.0, "formation_energy_with_spin_orbit_eV_per_atom": -1.738, "band_gap_with_spin_orbit_eV": 0.23, "dimensions_of_bonding": 3, "is_polar": false, "nearest_neighbours_Å": {"Gd–I": 3.25, "Ba–I": 3.48}, "neighbours": {"Ba": "8 I at 3.48 to 3.59 Å", "Gd": "8 I at 3.25 to 3.31 Å and 2 Gd at 3.59 Å [GdI₈ square antiprism]", "I1": "2 Gd at 3.29 and 3.31 Å and 2 Ba at 3.52 and 3.55 Å", "I2": "2 Gd at 3.25 and 3.26 Å and 2 Ba at 3.48 and 3.59 Å"}, "lowest_mixture_of_other_formulas": [{"formula": "GdI2", "space_group": "R3m", "share_of_atoms": 0.5, "formation_energy_eV_per_atom": -1.533, "structure_is_from": "Alexandria"}, {"formula": "BaI2", "space_group": "Pnma", "share_of_atoms": 0.5, "formation_energy_eV_per_atom": -2.096, "structure_is_from": "the Materials Project"}], "energy_above_that_mixture_meV_per_atom": 57}, "structure": {"cell": {"a": 10.181, "b": 14.952, "c": 7.169, "beta": 121.02}, "sites": [["Ba", "4e", 0, 0.1345, 0.25], ["Gd", "4e", 0, 0.4981, 0.25], ["I", "8f", 0.1145, 0.3274, 0.5871], ["I", "8f", 0.2087, 0.065, 0.7906]], "relaxed_in": "r²SCAN+rVV10", "before_relaxation": {"source": "a calculated one from the Alexandria database", "space_group": "C2/c", "cell": {"a": 10.366, "b": 15.25, "c": 7.342, "beta": 121.79}, "sites": [["Ba", "4e", 0, 0.1354, 0.25], ["Gd", "4e", 0, 0.4985, 0.25], ["I", "8f", 0.1135, 0.3294, 0.5839], ["I", "8f", 0.2092, 0.0623, 0.7857]]}}, "notes_on_the_results": {"notes": ["Through its 8 I, Ba shares faces with 2 Gd, edges with 4 Ba and 3 Gd, and corners with 4 Gd. Through its 8 I, Gd shares faces with 2 Ba and 2 Gd, edges with 3 Ba, and corners with 4 Ba.", "The formation energy is relative to bcc Ba, ferromagnetic hcp Gd and solid I₂.", "The relaxed crystal is itself among the listed phases, one built by analogy.", "In r²SCAN+rVV10, a gap as narrow as this crystal's is often half the real one, or less."], "on_the_method": {"known_error": "On compounds with a large volume per atom in our tests, it missed measured formation enthalpies by 0.06 eV per atom and volumes by 1.7% on average. Its competing phases and elements may have used any of our builds. Put on one zero, their energies agreed within 0.13 meV per atom in nine of ten, but about one magnetic run in fifty ended in another state."}}, "run_times": {"relaxation_and_ground_state": ["The learned potential PET-OMat, first guess at the structure, which DFT may not use (12 atoms): 18 s on 4 vCPUs (Intel Xeon).", "Our DFT code, r²SCAN+rVV10 single point (12 atoms, 24 k-points, spin-polarised): 28 s on 4 vCPUs (Intel Xeon).", "Our DFT code, r²SCAN+rVV10 single point, 13 runs (spin-polarised): from 7 s (12 atoms, 48 k-points, light settings) to 40 s (12 atoms, 96 k-points) on 16 vCPUs, summing to 4.5 min.", "Our DFT code, r²SCAN+rVV10 relaxation, 3 runs (spin-polarised): from 50 s (12 atoms, 192 k-points, 3 steps) to 85 s (24 atoms, 48 k-points, 4 steps) on 16 vCPUs (Intel Xeon), summing to 3.2 min.", "Our DFT code, r²SCAN+rVV10 single point with band energies, 3 runs (24 atoms, spin-polarised): from 51 s (18 k-points, bands at 13 k-points) to 2.9 min (48 k-points, bands at 108 k-points) on 16 vCPUs (Intel Xeon), summing to 5.1 min.", "Our DFT code, r²SCAN+rVV10+SOC single point with band energies (24 atoms, 18 k-points, bands at 13 k-points): 3.3 min on 16 vCPUs (Intel Xeon).", "Together these used 4.3 vCPU-hours."]}}